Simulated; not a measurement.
{"formula": "Nb6MnRh", "space_group": "Pm-3", "property": "surface energy and work function", "of": {"face": "(1 1 0)", "termination": "half a plane of Nb, with 2 Nb at 0.91 Å and MnRh at 1.82 Å beneath it as cut"}, "method": {"name": "r²SCAN on a slab", "program": "dft", "known_error": "In our r²SCAN tests on four faces of Fe and Ni, work functions were 0.25 to 1.0 eV too low, and Fe's mean surface energy matched measurement; other magnets' are untested."}, "notes": ["The slab was started in the crystal's magnetic order, and no other was tried at the face.", "The surface stress is rough: in our test on one face of a metal, it went from 0.8 to 1.9 N/m with the mesh and the thickness.", "The moments are sizes, for each element's outermost atoms, however deep those lie. Each is within a sphere whose radius is about 0.4 of its atom's shortest bond, so a change in that bond at the face changes the value by that alone.", "The cut leaves half of one plane on each side, and a face that ends in a whole plane can have very different values.", "The cut breaks 39.9 Nb–Nb (2.57 to 3.16 Å), 10.7 Nb–Mn (2.88 Å) and 10.7 Nb–Rh (2.88 Å) bonds per nm², for the two new faces together.", "The slab is bare and stoichiometric. A learned potential (PET-OMat) chose its cut and starting positions, from which r²SCAN relaxed it. A reconstruction may have been missed, and no other thickness was tried.", "The remaining notes are on the crystal's structure and ground state.", "r²SCAN can give a metal moments that are too large, or that the real one lacks, and can choose the wrong order."], "structure": {"cell": {"a": 5.153}, "sites": [["Nb", "6f", 0.2506, 0, 0.5], ["Mn", "1a", 0, 0, 0], ["Rh", "1b", 0.5, 0.5, 0.5]], "relaxed_in": "r²SCAN", "starting_structure": "a calculated one, made by putting other elements into a structure from the Materials Project or the Crystallography Open Database and relaxing it with the learned potential PET-OMat", "slab": {"atoms": 48, "thickness_A": 10.9, "surface_cell": {"a": 7.29, "b": 10.31, "gamma": 90.0}}}, "values": {"surface_energy_J_per_m2": 2.8, "work_function_eV": 3.55, "tensile_surface_stress_averaged_over_directions_N_per_m": 1.7, "outer_atoms_move_out_from_slab_middle_A": {"Nb": -0.42}, "moment_within_spheres_of_topmost_atoms_μB": {"Mn": {"least": 2.55, "greatest": 3.41}}, "their_moment_within_spheres_in_the_crystal_μB": {"Mn": 3.31}}, "ground_state": {"method": "r²SCAN", "program": "dft", "energy_above_hull_meV_per_atom": 4, "magnetic_order": "antiferromagnetic"}, "notes_on_the_results": {"notes": ["Another cut of this face gives 2.73 J/m², as the mean of its two sides."]}, "run_times": {"this_property": ["The learned potential PET-OMat, first guess at the structure, which DFT may not use (16 atoms): 10 s on 4 vCPUs (AMD EPYC).", "The learned potential PET-OMat, screening and relaxations of candidate slabs, 4 runs (at most 96 atoms): from 41 s (1 face) to 3.9 min (7 faces) on 16 vCPUs, summing to 6.4 min.", "r²SCAN relaxation in a fixed cell, 5 runs (spin-polarised, cell with vacuum): from 7.1 min (48 atoms, 20 k-points, 8 steps) to 31 min (48 atoms, 20 k-points, 20 steps) on 16 vCPUs (Intel Xeon), summing to 73 min.", "r²SCAN single point, 9 runs (spin-polarised): from 96 s (16 atoms, 832 k-points) to 21 min (64 atoms, 32 k-points, cell with vacuum) on 16 vCPUs (Intel Xeon), summing to 81 min.", "Together these used 43 vCPU-hours.", "These runs were for 5 cuts of its faces together."]}}